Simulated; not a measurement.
{"title": "Diffusion of La through Ir, by vacancies", "series": ["Guests in Ir, on the host's site", "La in elemental metals, on the host's site"], "method": "Plane-wave PAW DFT in our DFT code, in a neutral periodic cell of the ideal crystal, of fixed size, at 0 K, with no zero-point energy or spin–orbit coupling. The learned potential PET-OMat-S 1.0 proposed starting structures, and gives none of the values. r²SCAN relaxed them with quicker settings: a 2×2×2 k-mesh, a smearing of 0.2 eV, coarser grids, larger cores for a host's late metals, and plane waves that fade out around 390 eV. r²SCAN's energies are single points at those structures, on a 6×6×6 mesh (interpolated from a coarser one) with that cutoff at 570 eV and a search for lower electronic and magnetic states, and are extrapolated from a smearing of 0.1 eV to none. PBEsol, RPBE and optB86b-vdW gave single points on the coarse mesh, with spin only where r²SCAN has moments and with those structures stretched to each one's own lattice, and take r²SCAN's correction for the mesh.", "search": "The potential found 3 forms and tried 23 paths between them. r²SCAN then made 4 relaxations, screened the saddles that could matter by single points, and made 1 climbing-image elastic band, from bent starts. No saddle's vibrations were calculated. The search allows one vacancy, within 4.9 Å of the guest, and at most one host atom on a wrong site, so it leaves out clusters of vacancies. This is diffusion through the perfect lattice, while in a real film grain boundaries are often much faster.", "definitions": "The migration barrier is the highest saddle of the lowest path found on which the guest can travel without end, over the defect's lowest form. The pair has to travel as a whole, so the vacancy must also get round the guest, or leave it and come back. A binding energy is positive where the two attract. The activation energies are the highest saddle over the lone guest on its site, with and without the cost of making the vacancy, and hold at low temperature while few guests are paired. But where a vacancy costs less than the binding energy, most guests on these sites are paired in equilibrium, so the one with equilibrium vacancies counts from the pair, and equals the migration barrier. Clusters aren't allowed for. A guest that prefers another sort of site has to pay that difference too. A removed host atom joins the host. A relaxation volume is by how much the defect would swell a free crystal, and directions are on the conventional cell's three axes.", "known_errors": "Against measurements, the main method's activation energies were 7% off on average (0.23 eV, and at worst 32% too low, for Pt in Pt) for self-diffusion in 9 metals, and 6% off on average (0.22 eV, and at worst 17% too high, for Al in Zr) for 14 solutes in Ni, W, Ti and Zr. Differences between guests in one host were off by 0.28 eV, which is 74% of their mean size, and 10 of the 11 over 0.3 eV had the right sign. That misses our mark for the differences. The barrier wasn't checked apart from the other terms. In tests, a final mesh 1.6 times as dense moved 9 barriers by 0.01 eV on average (0.4% of their size, and 0.03 eV at most), and 21 vacancies' formation energies by 0.03 eV on average (1.4% of their size, and 0.13 eV at most). Cells of twice the size moved 14 barriers by 0.09 eV on average (3.0% of their size, and 0.39 eV at most), and 12 vacancies' formation energies by 0.07 eV on average (2.3% of their size, and 0.29 eV at most). VASP in our DFT code's place moved 7 barriers by 0.01 eV on average (0.3% of their size, and 0.02 eV at most), and 4 vacancies' formation energies by 0.01 eV on average (0.3% of their size, and 0.02 eV at most). The search can miss a lower path or form. Of 53 routes that a test searched again, twice as hard and with other potentials, 4 ended with a saddle or a resting form over 0.1 eV lower, and 2 with one that much higher, by up to 23% of the barrier. Binding energies are less sure in proportion. The denser mesh moved 7 of them by 0.03 eV on average (9% of their size, and 0.06 eV at most), and the larger cells moved 10 by 0.04 eV (10%, and 0.14 eV at most).", "doubts": ["Some of these results are doubtful; see the notes after them."], "host": {"name": "Ir", "structure": "face-centred cubic", "space_group": "Fm-3m (225)", "r²SCAN lattice constants, Å": [3.845, 3.845, 3.845], "r²SCAN bulk modulus, GPa": 377, "supercell": "108 sites, at least 11.53 Å from their images"}, "values": {"migration barrier, eV": {"r²SCAN": 2.59, "PBEsol": 2.64, "RPBE": 2.28, "optB86b-vdW": 2.38}, "vacancy's formation energy, eV": {"r²SCAN": 1.66, "PBEsol": 1.84, "RPBE": 1.48, "optB86b-vdW": 1.75}, "activation energy with equilibrium vacancies, eV": {"r²SCAN": 2.99, "PBEsol": 3.4, "RPBE": 2.79, "optB86b-vdW": 3.15}, "binding energy of the lowest pair, eV": {"r²SCAN": 1.25, "PBEsol": 1.07, "RPBE": 0.97, "optB86b-vdW": 0.99}, "activation energy at a fixed concentration of vacancies, eV": {"r²SCAN": 1.34, "PBEsol": 1.56, "RPBE": 1.31, "optB86b-vdW": 1.39}, "r²SCAN binding energy of a pair 4.71 Å apart, partly with the quicker settings, eV": -0.23, "the path's highest hop that moves the guest": {"in which": "an atom of Ir moves 2.57 Å and the guest moves 1.32 Å", "its top over the lowest pair, eV": {"r²SCAN": 2.59, "PBEsol": 2.64, "RPBE": 2.28, "optB86b-vdW": 2.38}}, "directions": "That barrier is for travel in all three dimensions.", "agreement": "r²SCAN, PBEsol, RPBE and optB86b-vdW put the migration barrier from 2.28 to 2.64 eV, a spread of 14% of r²SCAN's value."}, "rates": {"about": "Each is log₁₀ of a rate in s⁻¹, as ν exp(−E/kT) with that functional's energy. ν is 3 THz, the frequency in a sine-shaped well of the limiting hop's r²SCAN height, length and mass. That leaves out the entropy and the number of equivalent hops, which can add two or more decades, and an error of 0.1 eV is 0.75 decades at 400 °C.", "one pair's passages over the highest saddle": {"100 °C": {"r²SCAN": -22.5, "PBEsol": -23.1, "RPBE": -18.3, "optB86b-vdW": -19.7}, "400 °C": {"r²SCAN": -6.9, "PBEsol": -7.3, "RPBE": -4.6, "optB86b-vdW": -5.4}, "800 °C": {"r²SCAN": 0.3, "PBEsol": 0.1, "RPBE": 1.8, "optB86b-vdW": 1.3}}, "one guest atom's, with equilibrium vacancies": {"100 °C": {"r²SCAN": -27.9, "PBEsol": -33.5, "RPBE": -25.2, "optB86b-vdW": -30.0}, "400 °C": {"r²SCAN": -9.9, "PBEsol": -13.0, "RPBE": -8.4, "optB86b-vdW": -11.1}, "800 °C": {"r²SCAN": -1.6, "PBEsol": -3.5, "RPBE": -0.6, "optB86b-vdW": -2.3}}}, "the lowest form, in r²SCAN": {"form": "The guest lies off the sites, 1.35 Å from the nearest. Empty sites: Ir (1.4 Å from the guest), Ir (1.4 Å from the guest).", "guest's nearest atoms' distances, Å": {"Ir": [2.56, 2.56, 2.56, 2.56, 3.08, 3.08, 3.09, 3.09]}, "guest's Bader charge, e": 1.32, "guest's Bader volume, Å³": 16.7, "guest's moment, μB": 0.0, "relaxation volume, Å³": 6.7, "atoms around the guest (x y z from it, Å)": "Ir 1.04 -1.05 -2.09; Ir -1.05 1.04 -2.09; Ir 1.04 -1.05 2.09; Ir -1.05 1.04 2.09; Ir 2.92 -0.98 0.00; Ir -0.98 2.92 0.00; Ir 0.98 -2.93 0.00; Ir -2.93 0.98 0.00"}, "the highest saddle, in r²SCAN": {"on a hop in which": "an atom of Ir moves 2.57 Å and the guest moves 1.32 Å", "guest's nearest atoms' distances, Å": {"Ir": [2.68, 2.68, 2.7, 2.74, 2.85, 2.86, 2.97, 2.98, 3.0, 3.01, 3.07, 3.14]}, "guest's Bader charge, e": 1.33, "guest's Bader volume, Å³": 15.4, "guest's moment, μB": 0.0, "relaxation volume, Å³": 10.2, "atoms around the guest (x y z from it, Å)": "Ir 0.35 -1.70 2.05; Ir -1.71 0.34 2.04; Ir -1.72 0.26 -2.07; Ir 0.46 -1.68 -2.12; Ir -1.67 2.31 -0.03; Ir 2.32 -1.66 -0.03; Ir 2.26 0.31 1.91; Ir 0.30 2.26 1.91; Ir 0.30 2.24 -1.97; Ir 2.26 0.30 -1.98; Ir -1.60 -2.44 -0.96; Ir 2.22 2.23 -0.03"}, "path": {"about": "Energies here are r²SCAN's with the quicker settings, over form A, which is the lowest with the final ones. These hops can be repeated without end, and each round advances the guest by 1.36 Å along [1 0 -1] on average.", "forms": {"A": {"energy, eV": 0.0, "form": "The guest lies off the sites, 1.35 Å from the nearest. Empty sites: Ir (1.4 Å from the guest), Ir (1.4 Å from the guest)."}, "B": {"energy, eV": 1.48, "form": "The guest is on a site of Ir, 0.04 Å from its centre. Empty site: Ir (4.7 Å from the guest)."}}, "hops": [{"from": "A", "to": "B", "in which": "an atom of Ir moves 2.57 Å and the guest moves 1.32 Å", "top, eV": 2.81}, {"from": "B", "to": "A", "in which": "an atom of Ir moves 2.57 Å and the guest moves 1.32 Å", "top, eV": 2.81}]}, "notes_on_the_results": {"doubts": ["In r²SCAN the guest and a vacancy on the Ir sites still repel by 0.23 eV when 4.71 Å apart. If that comes from the cell's size, that site's solution, binding and activation energies are off by up to as much."]}, "run_times": ["r²SCAN relaxation of the perfect supercell, in our DFT code (108 atoms): 62 s on 16 vCPUs (AMD EPYC).", "r²SCAN single points at the full cutoff, on the fine mesh with a search for lower electronic states, and on the coarse mesh, in our DFT code, 5 runs (107 to 108 atoms): 1,034 to 2,578 s each on 16 vCPUs (AMD EPYC, Intel Xeon, Intel Xeon 6975P-C).", "single points in PBEsol, RPBE, optB86b-vdW, in our DFT code, 4 runs (107 to 108 atoms): 226 to 1,585 s each on 8 vCPUs (AMD EPYC, AMD EPYC 9755, Intel Xeon).", "relaxations of a reference crystal or molecule in each functional, in our DFT code, 4 runs (1 to 4 atoms): 8 to 107 s each on 8 vCPUs (AMD EPYC, Intel Xeon).", "a search for forms and paths with the learned potential PET-OMat-S 1.0, which only proposes structures (107 atoms): 154 s on 8 vCPUs (Intel Xeon).", "a stretch of the search for the lowest path, which is many r²SCAN relaxations and elastic bands, in our DFT code (107 atoms): 486 s on 16 vCPUs (AMD EPYC).", "a search for single sites' forms with the learned potential PET-OMat-S 1.0, which only proposes structures, 2 runs (107 to 108 atoms): 48 to 73 s each on 4 vCPUs (AMD EPYC, Intel Xeon).", "r²SCAN relaxations of one site, in our DFT code, 2 runs (107 to 108 atoms): 82 to 140 s each on 8 vCPUs (AMD EPYC, Intel Xeon)."]}